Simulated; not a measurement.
{"formula": "La3O2N", "space_group": "Fddd", "property": "optical response and colour of a metal", "method": {"name": "r²SCAN", "program": "dft", "known_error": "In our tests on 21 metals, its reflectance near 633 nm missed the measured one by 4 percentage points in the median, but by 19 to 28 in copper, TiN and AuAl₂, and in an earlier test by 38 in VN."}, "notes": ["The spectrum is that of independent particles, without local fields or spin–orbit coupling. The free electrons' damping isn't calculated, but taken as 0.1 eV. The transitions between bands are smeared by 0.1 eV, and their lifetimes, which would smooth peaks and dips, are left out.", "A reflectance is a flat surface's at normal incidence, and the colour is that of its mirror reflection in daylight. They and ε are means over polarisations. The film is free-standing and has that mean ε, and the sunlight is AM1.5G. The sphere is far smaller than the wavelength, and a value for a range is a mean over photon energy. The dip is the lowest clear local minimum from 390 to 750 nm, and its place is only rough.", "r²SCAN misplaces the f levels of La, so the transitions from or to them are unreliable.", "The lowest plasmon is taken as the first energy at which ε₁ rises through zero with an ε₂ under 2, or under 5 if that zero is sharp. The strongest peak of energy loss can lie far higher."], "caution": "The crystal's structure or ground state is in some doubt; see the notes after the results.", "structure": {"origin_choice": 2, "cell": {"a": 7.339, "b": 10.393, "c": 22.061}, "sites": [["La", "16e", 0.3713, 0.125, 0.125], ["La", "32h", 0.1232, 0.3728, 0.2091], ["O", "16g", 0.125, 0.125, 0.3735], ["O", "16g", 0.125, 0.125, 0.5401], ["N", "16g", 0.125, 0.125, 0.0419]], "relaxed_in": "r²SCAN", "starting_structure": "a guess, made by putting other elements into another crystal's structure, and relaxing or resizing it with learned potentials"}, "values": {"unscreened_plasma_energy_of_free_electrons_eV": 5.26, "least_unscreened_plasma_energy_over_polarisations_eV": 5.17, "polarisation_of_plasmon_and_onset": "none, as they are those of the mean ε", "lowest_plasmon_eV": 2.43, "interband_onset_eV": null, "width_of_clear_window_above_plasmon_eV": 0.49, "reflectance_percent": {"450 nm": 4, "550 nm": 49, "633 nm": 81, "650 nm": 85}, "permittivity_at_633_nm": {"ε1": -3.1, "ε2": 0.79}, "dip_in_reflectance": {"wavelength_nm": 470, "reflectance_percent": 2}, "interband_ε2": {"0.5 eV": 7.4, "0.75 eV": 1.9, "1 eV": 0.7, "1.25 eV": 0.33, "1.5 eV": 0.18, "2 eV": 0.49, "3 eV": 1.3, "5 eV": 2.2}, "plasmonic_quality_−ε1/ε2_at_633_nm": 4.0, "colour_CIELAB": {"L*": 75, "a*": 17, "b*": 82, "C*": 84}, "sunlight_absorbed_by_an_opaque_piece_percent": 30, "daylight_through_a_10_nm_film_percent": 90, "width_of_hyperbolic_range_eV": 0.0, "absorption_of_a_small_sphere_in_water_um2_per_um3": {"400 to 700 nm": 47, "700 to 1350 nm": 4.5}, "mean_interband_ε2_from_800_to_2500_nm": 1.4}, "ground_state": {"method": "r²SCAN", "program": "dft", "energy_above_hull_meV_per_atom": 0, "magnetic_order": "none"}, "notes_on_the_results": {"notes": ["The free electrons' plasma energy is 5.26 eV (5.3 along a, 5.2 along b and 5.3 along c). With the transitions between bands, the lowest plasmon lies at 2.43 eV, where the mean ε₁ rises through zero and ε₂, with the free electrons' part, is 0.74. By axis, the lowest plasmons are: 2.43 eV along a, 2.43 eV along b and 2.44 eV along c.", "Up to 8 eV, the mean ε₂ of the transitions between bands has local peaks of 0.64 at 2.2 eV, 3.3 at 3.5 eV and 4.7 at 5.6 eV. It is already over 1 at 0.3 eV, the lowest energy that is looked at, so no onset is given. But it falls under 1 higher up. Counting only energies below 5 eV, it stays there longest from 0.90 eV, and that stretch ends at 2.93 eV. It stays under 1 from the plasmon up to 2.93 eV, which is a clear window of 0.49 eV.", "Between 0.5 and 5 eV, a small sphere of it in water absorbs with its most prominent peak at 1.92 eV, where its cross-section for each volume is 277 μm² per μm³ and ε is −3.5 + 0.74i. The sphere's plasmon needs ε₁ near −3.5 and a small ε₂.", "The remaining notes are on the crystal's structure and ground state.", "Learned potentials relaxed some other structures of this formula and put them higher, and DFT didn't calculate them, so one may still be lower."]}, "run_times": {"this_property": ["r²SCAN single point with independent-particle optics (24 atoms, 135 k-points, 372 bands, k·p interpolation between the k-points): 3.0 min on 16 vCPUs (AMD EPYC)."]}}